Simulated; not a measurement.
{"formula": "MgPtNpO6", "space_group": "P-31c", "property": "refractive index and optical absorption", "method": {"name": "r²SCAN by independent particles, moved to HSE06's gap, without excitons, local fields, phonons or spin–orbit coupling", "program": "dft", "known_error": "We have no test on magnets, and in our tests on 54 other crystals with direct gaps over 1.2 eV, it missed the refractive index measured below the gap by 3% on average."}, "notes": ["Spin–orbit coupling, which is left out, splits a partly filled f shell, and may change the gap and this spectrum markedly.", "The onsets share the error of HSE06's gap. We have no test on such magnets, and in our tests on four magnetic dioxides of actinides HSE06 missed the measured gap by 0.3 eV on average.", "The remaining notes are on the crystal's structure and ground state.", "A partly filled 5f shell has several states in r²SCAN, and a calculation can end in one that is up to 0.1 eV per atom above the lowest, with another gap and another ranking of the magnetic orders.", "The ground state's moments on neptunium are the spins alone, without the orbital moments that spin–orbit coupling brings. The real moments on neptunium, and their order, may be quite different, or they may vanish.", "r²SCAN puts the filled 5f levels of neptunium too high and the empty ones too low, so the real gap may be much wider than r²SCAN's, as it was by 1.5 to 2 eV in our tests of three dioxides.", "With spin–orbit coupling a gap in r²SCAN is usually too narrow, so it needn't be nearer the real one than the gap without.", "r²SCAN can choose the wrong magnetic order, or give one to a crystal that really has none."], "caution": "The crystal's structure or ground state is in some doubt; see the notes after the results.", "values": {"refractive_index_at_long_wavelengths": 2.37, "electronic_permittivity": 5.62, "refractive_index_at_589_nm": 2.49, "refractive_index_at_589_nm_by_polarisation": {"across c": 2.61, "along c": 2.23}, "birefringence_at_long_wavelengths": 0.316, "birefringence_at_589_nm": 0.373, "abbe_number": 15, "onset_of_direct_absorption_at_1_per_μm_eV": 3.4, "onset_above_band_gap_eV": 0.29, "onset_of_direct_absorption_at_10_per_μm_eV": 3.52, "direct_absorption_at_589_nm_per_μm": 0, "efficiency_of_an_ideal_solar_cell_0.5_μm_thick_by_direct_absorption_percent": 1.7}, "structure": {"cell": {"a": 5.192, "c": 9.214}, "sites": [["Mg", "2b", 0, 0, 0], ["Pt", "2c", "1/3", "2/3", 0.25], ["Np", "2d", "2/3", "1/3", 0.25], ["O", "12i", 0.0093, 0.3424, 0.1296]], "relaxed_in": "r²SCAN", "starting_structure": "a calculated one from the Alexandria database"}, "ground_state": {"method": "r²SCAN", "program": "dft", "energy_above_hull_meV_per_atom": 41, "magnetic_order": "ferromagnetic", "kind_of_order_is_decided_in_this_method": false}, "notes_on_the_results": {"notes": ["Every transition is moved up by 1.32 eV, which makes the least direct gap 3.26 eV, as in HSE06. The band gap in HSE06 is 3.11 eV, and without phonons nothing is absorbed between the two.", "The transition across r²SCAN's least direct gap, at M, is forbidden or nearly so: its Kane energy 2|p|²/m is under 0.01 eV. The first transition at that point whose mean Kane energy is 1 eV or more lies 1.43 eV higher.", "The polarisations' onsets lie close together: their spread, from where one reaches 1 per μm to where all do, is 0.03 eV.", "Up to 10 eV, the mean ε₂, smoothed by 0.1 eV, has peaks of 5.8 at 5.1 eV, 5.5 at 5.6 eV, 7.1 at 6.5 eV and 7.3 at 7.3 eV.", "Sunlight (AM1.5G) offers 1.3 mA/cm² above the band gap of 3.11 eV, of which a film 500 nm thick on a mirror, with no reflection at its front, absorbs 0.7 by direct transitions. With only the radiative loss of a perfect absorber with that gap, a film's efficiency would be 1.7%.", "In a magnet one shift for all transitions is crude, and those within an ion's own shell, which colour many such crystals, are missing. With Np, spin–orbit coupling could lower the edge by anything from almost nothing to about 1.2 eV, and no value from this spectrum is corrected for that. If p, d or f levels of Pt and Np form a band edge, spin–orbit coupling mixes them, which can brighten a weak or forbidden transition, though not one that parity forbids. r²SCAN misplaces the f levels of Np, so the transitions from or to them are unreliable.", "The remaining notes are on the crystal's structure and ground state.", "The magnetic order is undecided, since the lowest states are too close to rank with confidence."]}, "run_times": {"this_property": ["HSE06 single point with band energies, 2 runs (18 atoms, 48 k-points, bands at 4 k-points, spin-polarised): 2.8 to 3.4 min each on 16 vCPUs (Intel Xeon).", "PBEsol+U single point, 2 runs (18 atoms, 18 k-points, spin-polarised): 11 to 22 s each on 4 vCPUs (Intel Xeon).", "PBEsol+U search for the lowest filling of the orbitals (18 atoms, 18 k-points, spin-polarised, light settings): 3.1 min on 4 vCPUs (Intel Xeon).", "r²SCAN single point with independent-particle optics, 2 runs (18 atoms, 196 k-points, spin-polarised): 17 s (1 k-point for the optics, 59 empty bands) and 5.6 min (84 empty bands, k·p interpolation between the k-points) on 16 vCPUs.", "Together these used 3.5 vCPU-hours."]}}